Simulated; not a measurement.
{"formula": "Zr3Ni3PdAs4", "space_group": "Pm", "property": "band gap", "method": {"name": "HSE06, without phonons or spin–orbit coupling", "program": "dft", "known_error": "In our tests HSE06 closed several narrow gaps, of up to 0.3 eV, and an optical one of 0.75 eV. A zero can also be false where the real crystal has a lower symmetry."}, "values": {"band_gap_eV": 0.0}, "structure": {"cell": {"a": 6.512, "b": 3.856, "c": 7.273, "beta": 91.4}, "sites": [["Zr", "1a", 0, 0, 0], ["Zr", "1a", 0.4913, 0, 0.8556], ["Zr", "1b", 0.5471, 0.5, 0.4754], ["Ni", "1a", 0.4059, 0, 0.2243], ["Ni", "1a", 0.873, 0, 0.6152], ["Ni", "1b", 0.6588, 0.5, 0.1108], ["Pd", "1b", 0.1672, 0.5, 0.7247], ["As", "1a", 0.2523, 0, 0.5216], ["As", "1a", 0.7807, 0, 0.2965], ["As", "1b", 0.2847, 0.5, 0.0739], ["As", "1b", 0.7805, 0.5, 0.796]], "relaxed_in": "r²SCAN", "starting_structure": "a calculated one from the Open Quantum Materials Database"}, "ground_state": {"method": "r²SCAN", "program": "dft", "energy_above_hull_meV_per_atom": 40, "band_gap_eV": 0.0, "magnetic_order": "none"}, "notes_on_the_results": {"notes": ["The valence and conduction bands overlap, by at least 0.49 eV."]}, "run_times": {"this_property": ["HSE06 single point with band energies (11 atoms, 105 k-points, bands at 16 k-points): 10 min on 16 vCPUs (AMD EPYC)."]}}